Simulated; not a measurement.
{"formula": "Ti2Sn", "space_group": "P6_3/mmc", "property": "electron–phonon coupling and superconductivity", "method": {"name": "An attempt at harmonic phonons and their coupling to the electrons by linear response in r²SCAN, without spin–orbit coupling, and then at the isotropic Eliashberg equations, with an assumed μ* of 0.13, the conventional value (arXiv:cond-mat/9604124), which we take at the phonons' root mean square energy", "program": "dft"}, "notes": ["With an eighth of the points on the mesh for the Fermi surface, λ comes out within 1%. The full mesh's density of states is within 3% of the converged one. The phonons' own mesh wasn't refined. At q = (0.5, 0, 0) and q = (0.5, 0, 0.5) in the reciprocal axes of the cell that is given, where a distortion would double the primitive cell, the phonons are merely interpolated, so an instability there could be missed.", "The remaining notes are on the crystal's structure and ground state.", "A real form can lie above another if it is made at high pressure or temperature. DFT can also misrank two forms, as r²SCAN puts rutile above anatase, and hcp Co above bcc."], "caution": "Some of these results are doubtful; see the notes after them.", "structure": {"cell": {"a": 4.734, "c": 5.626}, "sites": [["Ti", "2a", 0, 0, 0], ["Ti", "2c", "1/3", "2/3", 0.25], ["Sn", "2d", "1/3", "2/3", 0.75]], "relaxed_in": "r²SCAN", "starting_structure": "a measured one from the Crystallography Open Database"}, "values": {"electron_phonon_coupling_lambda": null, "superconducting_temperature_K": null}, "ground_state": {"method": "r²SCAN", "program": "dft", "energy_above_hull_meV_per_atom": 13, "magnetic_order": "none"}, "notes_on_the_results": {"notes": ["No value is given. It is a semimetal or a poor metal, with a plasma energy of 1.3 eV in r²SCAN, whose few carriers depend too much on the functional and the mesh.", "The run's numbers follow all the same. They may be far off.", "The DFT code relaxed the crystal again in r²SCAN, where its volume is 0.3% smaller. Linear response gave its harmonic phonons and their coupling to the electrons, on a mesh that stands for a supercell 11 Å wide. The electrons' smearing of 0.4 eV, with which the phonons were calculated, can hide a weak charge-density wave. For the sums over the Fermi surface, the phonons and their coupling were interpolated onto a much denser mesh.", "Coupling: λ = 0.08, with 0.16 states per eV per atom at r²SCAN's Fermi level. The density of states is averaged over much less than 0.1 eV, and a mean over that range differs from it. The phonons that couple have a logarithmic mean of 19.0 meV and a root mean square of 22.0 meV, so λ⟨ω²⟩ = 39 meV². That product goes inversely as the mass of the atoms that move, so it weighs light atoms most, and compares the strength of scattering only between crystals of like masses. The highest phonon is 35.6 meV.", "Phonons under 21.4 meV give half of λ. By wavevector, the 15% of the zone that couples most strongly gives half. The three lowest of the 18 branches give 19%. By the atoms that move, Ti gives 0.05 and Sn gives 0.03.", "Transition: the isotropic Eliashberg equations give none down to 0.1 K with an assumed repulsion of μ* = 0.13, or even 0.10.", "The coupling makes the electrons 1 + λ = 1.08 times as heavy, and with that their heat capacity over the temperature is γ = 1.24 mJ/(mol K²) per formula unit. The bands alone give a plasma energy of E = 1.3 eV and a Fermi speed of v = 0.27 × 10⁶ m/s, in the mean over directions. With no isotropic transition, no gap, penetration depth or coherence length is given.", "The remaining notes are on the crystal's structure and ground state.", "The crystal lies 13 meV per atom above another structure of this formula, one from the Materials Project in space group P6_3/mmc, which starts out like this one and relaxes to a lower minimum."], "on_the_method": {"known_error": "In our tests on 39 superconductors it gave 0.3 to 5.5 times the measured transition temperature, and typically 1.3 times, on 20 its λ was typically 1.5 times the value inferred from experiment, and a few metals that hardly superconduct, or don't, got transitions of up to 12 K. Those runs had passed the checks that this one failed."}}, "run_times": {"this_property": ["r²SCAN single point, 2 runs (6 atoms): 5 s (100 k-points) and 10 s (1,089 k-points) on 4 vCPUs.", "r²SCAN relaxation (6 atoms, 448 k-points, 5 steps): 10 s on 4 vCPUs (AMD EPYC).", "r²SCAN DFPT electron–phonon coupling with its ground state, Boltzmann resistivity and Eliashberg equations (6 atoms, 486 k-points, 18-point q-mesh, 9,216-point fine k- and q-mesh): 11 min on 60 vCPUs (Intel Xeon).", "Together these used 11 vCPU-hours."]}}